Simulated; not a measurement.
{"formula": "GdYbAg2", "space_group": "Fm-3m", "property": "relaxed structure and formation energy", "method": {"name": "r²SCAN", "program": "dft", "known_error": "On alloys and other crystals with few anions or none in our tests, it missed measured formation enthalpies by 0.05 eV per atom and volumes by 1.5% on average. Its competing phases and elements may have used any of our builds. Put on one zero, their energies agreed within 0.13 meV per atom in nine of ten, but about one magnetic run in fifty ended in another state."}, "notes": ["A learned potential took the relaxation's first steps, and DFT finished it. No distortion of lower symmetry was looked for, except any that an order of spins or orbitals brings, so the crystal may be unstable against one.", "The values with spin–orbit coupling rest on a further run, with no atom moved and the spins started along c. All the others leave it out.", "The hull is built from a list of measured and predicted phases of these elements, in the same method. Most of those were relaxed by a learned potential and then loosely by DFT, which in a few left the potential's cell as it was.", "In our tests the cohesive energies of 22 transition metals missed by 0.4 eV per atom on average, and a compound carries its elements' errors in proportion.", "The states at the Fermi level are averaged over about 0.1 eV.", "The formation energy is relative to ferromagnetic hcp Gd, fcc Yb and fcc Ag.", "Our list of phases has no other structure of this formula, so none was compared.", "r²SCAN binds trivalent Yb too weakly, by about 0.6 eV for each Yb atom beyond its usual error, and divalent YbCl₂ by 0.4, in our tests against measurement. It also puts Yb's filled 4f levels too high, which narrows the gap of a compound of divalent Yb or closes it.", "r²SCAN can choose the wrong magnetic order in a metal."], "caution": "Some of these results are doubtful; see the notes after them.", "structure": {"cell": {"a": 7.268}, "sites": [["Gd", "4a", 0, 0, 0], ["Yb", "4b", 0.5, 0.5, 0.5], ["Ag", "8c", 0.25, 0.25, 0.25]], "relaxed_in": "r²SCAN", "before_relaxation": {"source": "a calculated one from the Alexandria database", "space_group": "Fm-3m", "cell": {"a": 7.3}, "sites": [["Gd", "4a", 0, 0, 0], ["Yb", "4b", 0.5, 0.5, 0.5], ["Ag", "8c", 0.25, 0.25, 0.25]]}}, "values": {"formation_energy_eV_per_atom": -0.305, "energy_above_hull_meV_per_atom": 0, "cohesive_energy_eV_per_atom": 3.25, "band_gap_eV": 0.0, "states_at_fermi_level_per_eV_per_atom": 0.98, "unenhanced_sommerfeld_coefficient_mJ_per_K2_per_mol_of_atoms": 2.3, "density_g_per_cm3": 9.45, "volume_Å3_per_atom": 23.99, "magnetic_order": "antiferromagnetic", "kind_of_order_is_decided_in_this_method": true, "net_moment_μB_per_formula_unit": 0.0, "formation_energy_with_spin_orbit_eV_per_atom": -0.313, "band_gap_with_spin_orbit_eV": 0.0, "states_at_fermi_level_with_spin_orbit_per_eV_per_atom": 1.44, "dimensions_of_bonding": 3, "is_polar": false, "nearest_neighbours_Å": {"Gd–Ag": 3.15, "Yb–Ag": 3.15}, "neighbours": {"Gd": "8 Ag at 3.15 Å and 6 Yb at 3.63 Å", "Yb": "8 Ag at 3.15 Å and 6 Gd at 3.63 Å", "Ag": "4 Yb at 3.15 Å, 4 Gd at 3.15 Å and 6 Ag at 3.63 Å"}, "lowest_mixture_of_other_formulas": [{"formula": "GdAg", "space_group": "Pm-3m", "share_of_atoms": 0.5, "formation_energy_eV_per_atom": -0.264, "structure_is_from": "the Materials Project"}, {"formula": "YbAg", "space_group": "Pm-3m", "share_of_atoms": 0.5, "formation_energy_eV_per_atom": -0.342, "structure_is_from": "the Materials Project"}], "energy_above_that_mixture_meV_per_atom": -2}, "notes_on_the_results": {"notes": ["The relaxed crystal is itself among the listed phases, one built by analogy with a form of GdLuAg₂.", "In its magnetic order, a distortion strains the crystal by up to 0.5%, which is averaged out in the structure that is given.", "Spin–orbit coupling's change in the states at the Fermi level is so large that it may come from a sharp peak in the density of states, and is then unreliable."]}, "run_times": {"relaxation_and_ground_state": ["The learned potential PET-OMat, first guess at the structure, which DFT may not use (4 atoms): 8 s on 4 vCPUs (AMD EPYC).", "r²SCAN single point, 7 runs (spin-polarised): from 6 s (4 atoms, 5×5×5 k-mesh) to 24 s (8 atoms, 256 k-points, light settings) on 4 vCPUs (Intel Xeon), summing to 92 s.", "r²SCAN single point, 2 runs (spin-polarised): 18 s (16 atoms, 128 k-points, light settings) and 35 s (8 atoms, 1,372 k-points) on 16 vCPUs (Intel Xeon).", "r²SCAN relaxation (4 atoms, 432 k-points, spin-polarised, 4 steps): 13 s on 4 vCPUs (Intel Xeon).", "r²SCAN relaxation, 3 runs (spin-polarised, 4 steps): from 12 s (4 atoms, 13×13×13 k-mesh) to 37 s (8 atoms, 1,372 k-points) on 16 vCPUs (Intel Xeon), summing to 74 s.", "r²SCAN single point with band energies (8 atoms, 1,372 k-points, bands at 138 k-points, spin-polarised): 39 s on 16 vCPUs (Intel Xeon).", "r²SCAN single point with density of states (8 atoms, 108 k-points, 864-point k-mesh for the density of states, spin-polarised): 26 s on 16 vCPUs (Intel Xeon).", "r²SCAN+SOC single point with density of states (8 atoms, 108 k-points, 864-point k-mesh for the density of states): 49 s on 16 vCPUs (Intel Xeon).", "Together these used 72 vCPU-minutes."]}}